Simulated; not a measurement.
{"property": "XPS core-level shifts at a defect", "host": "germanium", "formula": "Ge", "space_group": "Fd-3m", "defect": "Sb on a site of Ge", "symbol": "Sb_Ge(+1)", "charge": 1, "series": ["Core-level shifts of the host's atoms around a guest on a site of Ge in germanium"], "method": "Every value is calculated by DFT, and not measured, in the plane-wave PAW program VASP 6.6.1. The cell has 216 sites, on the measured lattice (at 298 K, doi:10.1107/S0021889875010965), with one mean-value k-point, a cutoff of 410 eV, a finer grid for the density than usual and the PAW files Ge_GW and Sb_d_GW. The Ge that gets a hole has Ge_d_GW instead, whose d shell is in the valence, both with the hole and without, but not in the relaxation or the table of atoms. The start is the lowest state of this charge in an earlier search of many sites, shapes and spins, in r²SCAN and HSE06. Its relaxation is in the meta-GGA r²SCAN, as a closed shell. That state's bonds, charges and core levels are used to choose at most three atoms, within 5.5 Å of the defect. On that structure, r²SCAN, the screened hybrid HSE06 and the GGA PBEsol give each one's binding energy as the difference of two total energies (ΔSCF), without and with a whole core hole. Its electron leaves the cell, the valence electrons relax, and the atoms and the other core electrons are held. The hole has no spin, and there is no spin–orbit coupling. Such an energy holds a constant of the PAW file, so only its shift is given, from a reference in the same supercell. Our own code aligns each cell with the perfect one by its far atoms' core levels, and takes out the potential of a charged defect's images, as Kumagai and Oba's point charges (Phys. Rev. B 89, 195205) in the crystal's calculated static permittivity. Bader charges are from critic2, with the smooth valence density summed in the whole density's basins, so they can differ from all-electron ones. The warm-ups start from neutral atoms' density, which in a charged cell draws a harmless warning from VASP's mixer (BRMIX).", "definitions": "A positive shift is to a higher binding energy. It's that between two peaks of one sample, with one Fermi level, in the limit of few defects. A defect that moves the Fermi level also moves all the peaks together, which isn't counted. A charged defect's own potential is counted, with no screening by free carriers or by a nearby defect of the other sign. The initial-state part is from the Kohn–Sham core level in the ground state, and the screening part is the rest, which is negative where the electrons screen the hole better than at the reference. The final state is the one that an SCF with a closed shell reached, and there are no satellites, widths or intensities. Few atoms lie beside a dilute defect, so a shift doesn't show that its peak could be seen. A small v is a vacancy.", "lab_check": "This method missed its lab check, whose mark was a mean miss of 25%. On 36 shifts of a host's atom with one or two known bonds changed, r²SCAN's mean miss was 0.63 eV, or 56% of the measured shifts' mean size (59% in HSE06 and 52% in PBEsol). Of the 34 that were measured at 0.3 eV or more, it gave 33 the right sign and 1 almost no shift, but it gave the smaller shift of Si–H in silicon the wrong sign. All are lines of O, C, Si, Ge or As, so no metal's line was checked, and none was measured at a lone defect in a bulk crystal. They are of the same bond at a surface, at an interface or in a film, where its strain, screening and charge differ. Our shift was too large in 13 of the 14 where our defect was charged (mostly O–H), and too small in 15 of the 22 where it was neutral. On 6 shifts between two forms of a guest, mostly in heavily doped or implanted samples, r²SCAN's mean miss was 2.55 eV (89%), with every sign right. Most of that miss is from two shifts in SiO₂ between forms of opposite charge, which it made about 2.5 times too large.", "known_error": "In our tests in r²SCAN, a cell about twice as large moved 35 shifts at 16 charged defects by a mean 0.02 eV (1.5% of their mean size) and at most 0.08, and 12 shifts at 6 neutral ones by a mean 0.04 eV (6%) and at most 0.15, at a deep defect in silicon. A cutoff of 600 eV with harder PAW files for the light elements moved 20 shifts by a mean 0.01 eV (0.7%). Like atoms' core levels in the perfect cells differ by up to 0.04 eV, and mostly by under 0.01, so a shift of under 0.1 eV means little. Searching 61 defects again, with three times the random moves, found a lower state at 7 of their 183 stable charges (4%).", "notes": ["Sb's own line isn't given, as this defect is the reference for Sb's other forms in this crystal.", "With one k-point, atoms that should be alike beside a deep defect in silicon can differ in their places and shifts, and the most shifted of them is the one given. This host's narrow gap probably gives it the same error."], "lines": [{"line": "Ge 2p", "atom": "Ge4", "which": "the Ge whose bonds the defect changes most, or one of several such, which is on or near a site of its own, 2.6 Å from the nearest part of the defect", "neighbours_in_r²SCAN": "3 Ge at 2.44 to 2.45 Å and 1 Sb at 2.62 Å", "Bader_charge_in_r²SCAN_e": 0.0, "against": "the line of Ge in the perfect crystal", "shift_eV": {"r²SCAN": 0.42, "HSE06": 0.44, "PBEsol": 0.39}, "agreement_between_methods": "The three methods agree on the sign. They span 0.05 eV, or 12% of their mean size.", "parts_in_r²SCAN_eV": {"initial_state": 0.43, "screening": -0.01}, "alignment_and_images_included_in_r²SCAN_eV": 0.17, "reference_sites_in_r²SCAN": [{"neighbours": "4 Ge at 2.45 Å", "Bader_charge_e": 0.0}]}], "structure_in_r²SCAN": {"shape": "One Sb lies on a 4-fold site of Ge, with 4 Ge at 2.62 to 2.63 Å.", "largest_force_eV_per_Å": 0.02, "triplet_above_the_closed_shell_at_this_structure_and_k_point_eV": 0.68, "nearest_and_most_shifted_atoms": {"columns": "atom, x, y and z (Å from the defect's middle), Bader charge (e), and initial-state shift (eV; Ge 2p) from its own site in the perfect crystal, or for one of the defect's own atoms from its reference. The initial-state shifts of Ge are rough here, with the d shell frozen, which has moved them by up to 0.6 eV, or more than their size", "rows": ["Sb1 0.000 0.000 0.000 -0.01 –", "Ge2 1.517 1.517 1.510 +0.00 +0.44", "Ge3 1.517 -1.510 -1.517 +0.00 +0.44", "Ge4 -1.510 1.517 -1.517 +0.00 +0.44", "Ge5 -1.516 -1.516 1.516 +0.00 +0.44", "Ge6 -2.860 -2.860 -0.018 +0.01 +0.23", "Ge7 -2.860 0.019 2.860 +0.01 +0.23", "Ge8 0.019 -2.860 2.860 +0.01 +0.23", "Ge9 -2.858 -0.015 -2.863 +0.01 +0.23", "Ge10 2.863 -0.015 2.859 +0.01 +0.23", "Ge11 2.863 -2.859 0.015 +0.01 +0.23", "Ge12 -2.859 2.864 0.015 +0.01 +0.23", "Ge13 -0.015 -2.859 -2.863 +0.01 +0.23", "Ge14 -0.015 2.864 2.859 +0.01 +0.23", "Ge15 2.864 0.024 -2.865 +0.01 +0.23", "Ge16 2.864 2.865 -0.023 +0.01 +0.23"]}, "primitive_cell_Å": ["0.0000 2.8289 -2.8289", "-2.8285 -2.8288 0.0000", "0.0000 2.8289 2.8289"], "supercell_matrix": [[3, 6, 3], [3, 0, 3], [3, 0, -3]], "nearest_image_Å": 17}, "run_times": ["r²SCAN relaxation in VASP, with core levels and a triplet's single point (216 atoms): 1,957 s on 16 vCPUs (Intel Xeon).", "r²SCAN relaxation of the perfect cell in VASP, with core levels (216 atoms): 403 s on 16 vCPUs (AMD EPYC).", "r²SCAN single point in VASP, and its Bader charges in critic2, 2 runs (216 atoms): 751 to 897 s each on 16 vCPUs (AMD EPYC).", "r²SCAN single points without a core hole and with each, in VASP, from a semilocal warm-up, 2 runs (216 atoms): 909 to 1,184 s each on 16 vCPUs (AMD EPYC).", "HSE06 single point without a core hole, in VASP, from a semilocal warm-up, 3 runs (216 atoms): 1,335 to 3,941 s each on 16 vCPUs (AMD EPYC, Intel Xeon).", "HSE06 single point with a core hole, in VASP, from a semilocal warm-up, 2 runs (216 atoms): 1,995 to 3,280 s each on 16 vCPUs (AMD EPYC).", "PBEsol single points without a core hole and with each, in VASP, from a semilocal warm-up, 2 runs (216 atoms): 379 to 480 s each on 16 vCPUs (AMD EPYC).", "PBEsol single point without a core hole, in VASP, from a semilocal warm-up (216 atoms): 180 s on 16 vCPUs (AMD EPYC)."]}